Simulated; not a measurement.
{"property": "XPS core-level shifts at a defect", "host": "4H-SiC", "formula": "SiC", "space_group": "P6_3mc", "defect": "As on a site of Si next to P on a site of Si", "symbol": "As_Si–P_Si(0)", "charge": 0, "series": ["Core-level shifts of As in 4H-SiC", "Core-level shifts of P in 4H-SiC", "Core-level shifts of the host's atoms around a guest on a site of Si next to P on a site of Si in 4H-SiC"], "method": "Every value is calculated by DFT, and not measured, in the plane-wave PAW program VASP 6.6.1. The cell has 160 sites, on a lattice from r²SCAN in our DFT code, with one mean-value k-point, a cutoff of 410 eV and the PAW files As_GW, C, P_GW and Si_GW. The start is the lowest state of this charge in an earlier search of many sites, shapes and spins, in r²SCAN and HSE06. Its relaxation is in the meta-GGA r²SCAN, as a closed shell. That state's bonds, charges and core levels are used to choose at most three atoms, within 5.5 Å of the defect. On that structure, r²SCAN, the screened hybrid HSE06 and the GGA PBEsol give each one's binding energy as the difference of two total energies (ΔSCF), without and with a whole core hole. Its electron leaves the cell, the valence electrons relax, and the atoms and the other core electrons are held. The hole has no spin, and there is no spin–orbit coupling. Such an energy holds a constant of the PAW file, so only its shift is given, from a reference in the same supercell. Our own code aligns each cell with the perfect one by its far atoms' core levels, and takes out the potential of a charged defect's images, as Kumagai and Oba's point charges (Phys. Rev. B 89, 195205) in the crystal's calculated static permittivity. Bader charges are from critic2, with the smooth valence density summed in the whole density's basins, so they can differ from all-electron ones. The warm-ups start from neutral atoms' density, which in a charged cell draws a harmless warning from VASP's mixer (BRMIX).", "definitions": "A positive shift is to a higher binding energy. It's that between two peaks of one sample, with one Fermi level, in the limit of few defects. A defect that moves the Fermi level also moves all the peaks together, which isn't counted. A charged defect's own potential is counted, with no screening by free carriers or by a nearby defect of the other sign. The initial-state part is from the Kohn–Sham core level in the ground state, and the screening part is the rest, which is negative where the electrons screen the hole better than at the reference. The final state is the one that an SCF with a closed shell reached, and there are no satellites, widths or intensities. Few atoms lie beside a dilute defect, so a shift doesn't show that its peak could be seen. A small v is a vacancy.", "lab_check": "This method missed its lab check, whose mark was a mean miss of 25%. On 36 shifts of a host's atom with one or two known bonds changed, r²SCAN's mean miss was 0.63 eV, or 56% of the measured shifts' mean size (59% in HSE06 and 52% in PBEsol). Of the 34 that were measured at 0.3 eV or more, it gave 33 the right sign and 1 almost no shift, but it gave the smaller shift of Si–H in silicon the wrong sign. All are lines of O, C, Si, Ge or As, so no metal's line was checked, and none was measured at a lone defect in a bulk crystal. They are of the same bond at a surface, at an interface or in a film, where its strain, screening and charge differ. Our shift was too large in 13 of the 14 where our defect was charged (mostly O–H), and too small in 15 of the 22 where it was neutral. On 6 shifts between two forms of a guest, mostly in heavily doped or implanted samples, r²SCAN's mean miss was 2.55 eV (89%), with every sign right. Most of that miss is from two shifts in SiO₂ between forms of opposite charge, which it made about 2.5 times too large.", "known_error": "In our tests in r²SCAN, a cell about twice as large moved 35 shifts at 16 charged defects by a mean 0.02 eV (1.5% of their mean size) and at most 0.08, and 12 shifts at 6 neutral ones by a mean 0.04 eV (6%) and at most 0.15, at a deep defect in silicon. A cutoff of 600 eV with harder PAW files for the light elements moved 20 shifts by a mean 0.01 eV (0.7%). Like atoms' core levels in the perfect cells differ by up to 0.04 eV, and mostly by under 0.01, so a shift of under 0.1 eV means little. Searching 61 defects again, with three times the random moves, found a lower state at 7 of their 183 stable charges (4%).", "notes": ["This PAW file for As freezes the shallow 3d shell that holds the hole, which can put its shifts off, above all beside O or F. ", "In our tests on a few gas molecules, the frozen core of this PAW file for P made P 2p shifts about 8% larger than all-electron ΔSCF's in PySCF."], "lines": [{"line": "As 3d", "atom": "As1", "which": "the defect's own As", "neighbours_in_r²SCAN": "4 C at 1.97 to 2.48 Å", "Bader_charge_in_r²SCAN_e": 0.88, "against": "the line of As_Si(+1) in the same crystal", "shift_eV": {"r²SCAN": -2.14, "HSE06": -2.16, "PBEsol": -1.93}, "agreement_between_methods": "The three methods agree on the sign. They span 0.23 eV, or 11% of their mean size.", "parts_in_r²SCAN_eV": {"initial_state": -2.02, "screening": -0.12}, "alignment_and_images_included_in_r²SCAN_eV": -0.34, "reference_sites_in_r²SCAN": [{"neighbours": "4 C at 1.92 Å", "Bader_charge_e": 1.34}]}, {"line": "P 2p", "atom": "P2", "which": "the defect's own P", "neighbours_in_r²SCAN": "4 C at 1.67 to 1.94 Å", "Bader_charge_in_r²SCAN_e": 2.31, "against": "the line of P_Si(+1) in the same crystal", "shift_eV": {"r²SCAN": -1.33, "HSE06": -1.33, "PBEsol": -1.23}, "agreement_between_methods": "The three methods agree on the sign. They span 0.10 eV, or 8% of their mean size.", "parts_in_r²SCAN_eV": {"initial_state": -1.16, "screening": -0.17}, "alignment_and_images_included_in_r²SCAN_eV": -0.33, "reference_sites_in_r²SCAN": [{"neighbours": "4 C at 1.82 Å", "Bader_charge_e": 2.33}]}, {"line": "C 1s", "atom": "C3", "which": "the C whose bonds the defect changes most, or one of several such, which is on or near a site of its own, 1.7 Å from the nearest part of the defect", "neighbours_in_r²SCAN": "1 P at 1.67 Å and 2 Si at 1.83 Å", "Bader_charge_in_r²SCAN_e": -2.38, "against": "the line of C on the same kind of site in the perfect crystal", "shift_eV": {"r²SCAN": -0.96, "HSE06": -1.03, "PBEsol": -0.8}, "shift_from_the_mean_line_of_all_its_sites_eV": {"r²SCAN": -0.99, "HSE06": -1.05, "PBEsol": -0.83}, "agreement_between_methods": "The three methods agree on the sign. They span 0.23 eV, or 25% of their mean size.", "parts_in_r²SCAN_eV": {"initial_state": -0.47, "screening": -0.49}, "alignment_and_images_included_in_r²SCAN_eV": 0.01, "reference_sites_in_r²SCAN": [{"is_this_atom's": true, "share": 0.5, "neighbours": "4 Si at 1.88 to 1.90 Å", "Bader_charge_e": -2.73, "shift_from_the_mean_eV": -0.03}, {"share": 0.5, "neighbours": "4 Si at 1.89 Å", "Bader_charge_e": -2.73, "shift_from_the_mean_eV": 0.03}]}], "structure_in_r²SCAN": {"shape": "One As lies on a 4-fold site of Si, with 4 C at 1.97 to 2.48 Å. One P lies on a 4-fold site of Si, with 4 C at 1.67 to 1.94 Å. Those two atoms are 3.25 Å apart. The site of Si that holds As is of kind 1 of 2, which has 4 C at 1.88 to 1.89 Å in the perfect crystal. The site of Si that holds P is of kind 2 of 2, which has 4 C at 1.89 to 1.90 Å in the perfect crystal.", "largest_force_eV_per_Å": 0.02, "triplet_above_the_closed_shell_at_this_structure_and_k_point_eV": 0.89, "nearest_and_most_shifted_atoms": {"columns": "atom, x, y and z (Å from the defect's middle), Bader charge (e), and initial-state shift (eV; As 3d, C 1s, P 2p and Si 2p) from its own site in the perfect crystal, or for one of the defect's own atoms from its reference", "rows": ["As1 0.841 -0.483 1.302 +0.88 -2.02", "P2 -0.840 0.483 -1.302 +2.31 -1.16", "C3 -1.138 0.652 0.337 -2.38 -0.47", "C4 -0.709 2.171 -1.953 -2.53 +0.54", "C5 -2.236 -0.476 -1.954 -2.53 +0.53", "C6 0.764 -0.445 -1.874 -2.36 +0.56", "C7 0.899 -0.522 3.270 -2.35 +0.28", "C8 0.864 -2.332 0.612 -2.31 +0.46", "C9 2.464 0.416 0.613 -2.31 +0.48", "Si10 -3.784 0.421 -1.264 +2.71 +0.05", "Si11 -2.258 3.066 -1.266 +2.71 +0.04", "Si12 0.843 1.289 3.775 +2.73 +0.04", "Si13 -0.765 2.227 1.189 +2.75 -0.16", "Si14 -0.701 -1.379 3.773 +2.73 +0.04", "Si15 -2.319 -0.456 1.191 +2.75 -0.15", "Si16 -2.245 -0.493 -3.839 +2.75 +0.03", "Si17 -2.260 4.877 1.244 +2.75 -0.24"]}, "references": {"As_Si(+1)": "One As lies on a 4-fold site of Si, with 4 C at 1.92 Å. The site of Si that holds As is of kind 1 of 2, which has 4 C at 1.88 to 1.89 Å in the perfect crystal.", "P_Si(+1)": "One P lies on a 4-fold site of Si, with 4 C at 1.82 Å. The site of Si that holds P is of kind 1 of 2, which has 4 C at 1.88 to 1.89 Å in the perfect crystal."}, "primitive_cell_Å": ["3.0779 0.0000 0.0000", "-1.5390 2.6655 0.0000", "0.0000 0.0000 10.0772"], "supercell_matrix": [[0, 4, 0], [2, -1, -1], [-5, -2, 0]], "nearest_image_Å": 12.3}, "run_times": ["r²SCAN relaxation in VASP, with core levels and a triplet's single point, 3 runs (160 atoms): 224 to 851 s each on 16 vCPUs (AMD EPYC, Intel Xeon).", "r²SCAN relaxation of the perfect cell in VASP, with core levels and Bader charges (160 atoms): 369 s on 16 vCPUs (AMD EPYC).", "r²SCAN single point in VASP, and its Bader charges in critic2, 4 runs (160 atoms): 228 to 301 s each on 16 vCPUs (AMD EPYC).", "r²SCAN single points without a core hole and with each, in VASP, from a semilocal warm-up, 4 runs (160 atoms): 296 to 1,052 s each on 16 vCPUs (AMD EPYC).", "HSE06 single point without a core hole, in VASP, from a semilocal warm-up, 4 runs (160 atoms): 331 to 670 s each on 16 vCPUs (AMD EPYC, Intel Xeon).", "HSE06 single point with a core hole, in VASP, from a semilocal warm-up, 7 runs (160 atoms): 449 to 755 s each on 16 vCPUs (AMD EPYC, Intel Xeon).", "PBEsol single points without a core hole and with each, in VASP, from a semilocal warm-up, 4 runs (160 atoms): 174 to 450 s each on 16 vCPUs (AMD EPYC, Intel Xeon).", "PBEsol single point without a core hole, in VASP, from a semilocal warm-up (160 atoms): 72 s on 16 vCPUs (AMD EPYC)."]}